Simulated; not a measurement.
{"material": "amorphous Cu₆₆Ni₁₉P₁₅", "nominal_atomic_percent": {"Cu": 66.0, "Ni": 19.0, "P": 15.0}, "how_its_cells_were_made": "The learned potential PET-MAD-S 1.6 cooled 6 melts of about 100 atoms (starting temperature 1400 to 1600 K) at 15 to 51 K/ps, with its pressure corrected to DFT's, to 45% of their starting temperature, and then to 300 K in a few ps. VASP, in r²SCAN at one k-point, without spin, then relaxed each glass's atoms and volume at 0 K. So fast a quench leaves more disorder than a real glass has, and the composition may really crystallise or unmix.", "cell": "Number 2 of 6. One cell's values scatter about the glass's.", "atoms_in_the_cell": {"Cu": 67, "Ni": 19, "P": 15}, "structure": {"method": "A learned potential's quench, relaxed in r²SCAN by VASP.", "cubic_cell_side_angstrom": 10.565, "positions_angstrom": {"Cu": [[5.93, 1.98, 6.43], [10.27, 8.13, 2.4], [3.26, 9.74, 5.4], [7.96, 4.59, 10.44], [1.38, 5.51, 10.1], [1.84, 10.54, 0.97], [10.1, 7.87, 6.48], [5.62, 4.77, 9.7], [4.77, 6.05, 7.31], [7.32, 10.32, 1.17], [7.35, 2.83, 4.37], [9.73, 6.55, 0.22], [9.78, 5.26, 8.74], [8.7, 1.16, 2.84], [1.73, 4.26, 1.88], [9.64, 2.07, 4.99], [1.77, 1.97, 2.75], [6.87, 2.64, 9.04], [8.78, 7.62, 8.58], [8.26, 0.42, 9.42], [4.13, 8.95, 7.96], [8.06, 6.38, 2.12], [5.77, 1.17, 0.14], [3.79, 4.05, 0.53], [1.08, 3.8, 4.5], [1.42, 5.52, 7.41], [9.01, 4.59, 4.52], [2.07, 2.42, 0.22], [2.25, 3.14, 6.7], [5.65, 5.78, 1.29], [2.92, 5.35, 5.44], [5.77, 9.21, 10.08], [6.25, 1.23, 2.63], [10.26, 5.49, 2.63], [8.31, 1.23, 7.02], [4.35, 2.47, 9.14], [3.78, 0.9, 7.07], [5.95, 0.37, 8.4], [0.25, 1.48, 7.15], [4.69, 0.98, 4.54], [5.24, 4.32, 5.47], [9.23, 2.78, 8.78], [5.0, 7.72, 5.61], [9.06, 7.15, 4.33], [1.61, 1.18, 5.07], [1.0, 3.48, 8.8], [9.55, 10.1, 5.3], [0.3, 10.47, 3.13], [10.23, 3.82, 0.36], [7.28, 5.58, 8.16], [5.63, 10.02, 6.25], [0.47, 6.01, 5.2], [8.22, 2.11, 0.56], [7.11, 6.94, 10.2], [7.81, 3.65, 6.69], [8.18, 3.95, 2.23], [5.76, 9.47, 3.76], [6.32, 7.89, 7.89], [3.99, 1.94, 1.75], [6.08, 3.36, 1.16], [3.91, 4.83, 3.01], [3.32, 2.98, 4.54], [3.72, 0.13, 9.82], [8.32, 9.32, 3.26], [10.31, 3.84, 6.63], [3.29, 4.69, 8.75], [7.34, 0.47, 4.82]], "Ni": [[7.49, 8.58, 5.6], [1.89, 9.96, 8.27], [9.94, 9.86, 7.93], [0.7, 7.6, 8.68], [6.41, 8.14, 1.78], [2.45, 8.35, 10.38], [4.5, 10.11, 1.67], [4.63, 6.99, 9.72], [9.74, 10.16, 0.83], [2.46, 8.59, 2.41], [0.97, 8.49, 4.5], [2.23, 7.82, 6.59], [7.07, 6.06, 5.74], [0.3, 1.04, 9.69], [6.45, 5.1, 3.51], [1.9, 6.24, 3.29], [10.23, 3.05, 2.78], [4.58, 7.2, 3.13], [3.22, 6.26, 1.11]], "P": [[7.81, 9.55, 7.56], [4.35, 8.08, 1.06], [0.46, 9.37, 9.84], [8.43, 8.38, 0.87], [1.22, 6.92, 1.33], [10.5, 1.61, 1.24], [9.07, 5.83, 6.6], [2.25, 1.6, 8.58], [5.31, 3.15, 3.42], [6.66, 7.27, 3.91], [2.94, 0.08, 3.17], [2.82, 7.03, 8.55], [5.52, 3.9, 7.63], [1.0, 9.79, 6.29], [2.98, 7.55, 4.54]]}}, "density": {"method": "The volume that VASP's r²SCAN gave after the learned potential's quench.", "known_error": "Against 31 measured amorphous metals it was 3% high on average, and its root-mean-square error in a change was 9%.", "g_per_cm3": 8.22}, "resistivity": {"method": "Calculated by the Kubo–Greenwood formula, in r²SCAN without spin, by our plane-wave PAW DFT code, at 500 eV on a shifted 3×3×3 mesh. The formula's delta function is broadened to a half-width of 0.1 eV at 1/e of its height. The conductivity is averaged over the axes. The structure is VASP's relaxed one, with no thermal motion, so the temperature enters only by the Fermi function. Spin–orbit coupling, localisation beyond the cell, and a real sample's impurities, voids and surfaces are left out.", "known_error": "It narrowly missed our bar on 93 measured amorphous metals with under 40% of Mn, Fe and Co. It was about 10% low on average, and the root-mean-square error of the logarithm was 26% (32% among films), against 53% for one constant. By a split made afterwards, the 71 that are based on transition metals give 21% against 28%, with 83% of clearly different pairs in the right order, where our bar is 85%. All ten that measure over 300 µΩ cm came out at 0.4 to 0.7 of that. Only one of the 93 held nitrogen, and none was a boride or phosphide of an early transition metal.", "at_300_k_microohm_cm": 120.0, "at_other_broadenings_microohm_cm": {"0.05 eV": 114.0, "0.2 eV": 121.0, "0.4 eV": 126.0}, "notes_on_the_results": {"cautions": ["Among the checked alloys that were calculated at 100 to 200 µΩ cm, one constant did as well as this method (22%), so a small difference from another such alloy may not be real."]}}, "density_of_states": {"method": "Our sums over the same levels, in r²SCAN without spin, by our plane-wave PAW DFT code, each broadened by exp(−x²/s²) with s = 0.15 eV, and counting both spins.", "known_error": "It wasn't checked against measurements. A measured Sommerfeld coefficient is larger than the bare one, by the electrons' coupling to vibrations and spins.", "at_the_fermi_level_per_ev_and_atom": 0.34}, "run_times": ["r²SCAN ground state and Kubo–Greenwood sums in our DFT code (101 atoms): 213 s on 16 vCPUs (AMD EPYC)."]}